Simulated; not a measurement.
{"formula": "Fe4CoRh3", "space_group": "P4/mmm", "property": "orbital make-up of the electronic states", "method": {"name": "r²SCAN, with Löwdin's projections of the states", "program": "our DFT code", "known_error": "In our tests on 61 crystals, our DFT code and VASP agreed within 0.05 eV on a centre and 1 point on a share nine times in ten, but another choice of orbitals often changes a share by 10 to 60% of itself, and typically moves a centre by 0.1 eV, or by 0.3 for an early metal's d and 0.7 for a metal's p."}, "notes": ["Our DFT code projects the states on free atoms' orbitals, made orthogonal by Löwdin's method, and our own script averages over energy, so counts and shares are approximate.", "A shell's centre is the mean energy of the middle 80% of its filled states, over all its element's atoms, and its marks are the means around their 10% and 90% points. Its count includes its share of the bonds, so a formally empty shell has one too.", "Energies are from the Fermi level, and states are counted down to −12 eV. A shell may have gaps between its marks, so its centre is a mean and needn't be a level. Weight in a distant band can pull a mark far out, and the centre too.", "Densities of states are of both spins, and are converged to about 5%, except beside narrow peaks and in dips. Those at the Fermi level are averaged over about 0.1 eV, so beside a steep edge they take in its tail.", "The rest of the states lies in shells that aren't named, such as most elements' outer s, or in no orbital, as between the atoms. Most metals' empty p shells aren't projected on, so their neighbours' counts and shares take in part of that weight.", "The remaining notes are on the crystal's structure and ground state.", "r²SCAN puts the magnetic metals Cr, Fe and Co too low in energy beside many of their compounds, so one that has been made can seem unstable, most of all where that element is among its competing phases.", "r²SCAN can give a metal moments that are too large, or that the real one lacks, and can choose the wrong order."], "caution": "The crystal's structure or ground state is in some doubt; see the notes after the results.", "values": {"filled_shells": {"Fe 3d": {"electrons_per_atom": 6.5, "centre_eV": -3.92, "lower_mark_eV": -5.8, "upper_mark_eV": -1.7}, "Co 3d": {"electrons_per_atom": 7.8, "centre_eV": -3.06, "lower_mark_eV": -5.2, "upper_mark_eV": -1.6}, "Rh 4d": {"electrons_per_atom": 8.4, "centre_eV": -3.36, "lower_mark_eV": -5.7, "upper_mark_eV": -1.5}}, "states_at_the_fermi_level_per_eV_per_atom": 0.78, "mean_states_per_eV_per_atom_in_ranges_from_the_fermi_level": {"−1.5 to 0 eV": 0.47, "−0.3 to 0 eV": 0.44, "0 to 0.3 eV": 0.99, "0 to 1.5 eV": 1.28}, "shares_at_the_fermi_level_percent": {"Fe 3d": 71, "Rh 4d": 15, "Co 3d": 3, "the rest": 11}, "states_at_the_fermi_level_per_eV_per_atom_of_its_element": {"Fe 3d": 1.1, "Co 3d": 0.2, "Rh 4d": 0.31}}, "structure": {"cell": {"a": 2.952, "c": 11.85}, "sites": [["Fe", "2g", 0, 0, 0.1141], ["Fe", "2g", 0, 0, 0.3712], ["Co", "1c", 0.5, 0.5, 0], ["Rh", "1d", 0.5, 0.5, 0.5], ["Rh", "2h", 0.5, 0.5, 0.2437]], "relaxed_in": "r²SCAN", "starting_structure": "a calculated one from the Alexandria database"}, "ground_state": {"method": "r²SCAN", "program": "our DFT code", "energy_above_hull_meV_per_atom": 10, "magnetic_order": "ferromagnetic"}, "notes_on_the_results": {"notes": ["Within 1.5 eV of the Fermi level the density of states, per eV and atom and averaged over about 0.1 eV, is highest (1.57) at +1.20 eV. Within 1.5 eV of the Fermi level it is lowest (0.16) at −0.75 eV.", "The remaining notes are on the crystal's structure and ground state.", "The ground state leaves out spin–orbit coupling, which is strong on Rh, and can change or remove the moments, and with them the order and any gap."]}, "run_times": {"this_property": ["Our DFT code, r²SCAN single point with density of states (8 atoms, 432 k-points, 2,904-point k-mesh for the density of states, spin-polarised): 39 s on 16 vCPUs (Intel Xeon)."]}}